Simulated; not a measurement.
{"formula": "La3MnGaS7", "space_group": "P6_3", "property": "surface energy and band edges", "of": {"face": "(1 0 -1 0)", "termination": "half a plane of Mn, with S at 0.78 Å beneath it as cut"}, "method": {"name": "r²SCAN on a slab, with HSE06 for the band edges that are marked so", "program": "dft", "known_error": "Magnets with a gap are untested, and on ten faces of other crystals ionisation energies were on average 0.8 eV too low in r²SCAN and 0.4 eV off in HSE06, and up to 1.7 and 1.1 too low."}, "notes": ["The slab was started in the crystal's magnetic order, and no other was tried at the face.", "The band edges are the crystal's own, and leave out the face's states in the gap.", "The moments are sizes, for each element's outermost atoms, however deep those lie. Each is within a sphere whose radius is about 0.4 of its atom's shortest bond, so a change in that bond at the face changes the value by that alone.", "The cut leaves half of one plane on each side, and a face that ends in a whole plane can have very different values.", "The slab's atoms weren't shaken in DFT, so any distortion that orders the orbitals at the face may have been missed. In our tests with a U on six faces whose ions have a choice of orbitals, shaking lowered two surface energies, by 12 and 23%.", "The slab is bare and stoichiometric. A learned potential (PET-OMat) chose its cut and starting positions, from which r²SCAN relaxed it, with its middle held. A reconstruction may have been missed.", "The remaining notes are on the crystal's structure and ground state.", "r²SCAN can choose the wrong magnetic order, or give one to a crystal that really has none."], "caution": "Some of these results are doubtful; see the notes after them.", "structure": {"cell": {"a": 10.266, "c": 6.068}, "sites": [["La", "6c", 0.1394, 0.3748, 0], ["Mn", "2a", 0, 0, 0.2186], ["Ga", "2b", "1/3", "2/3", 0.5814], ["S", "2b", "1/3", "2/3", 0.2131], ["S", "6c", 0.0883, 0.2334, 0.4602], ["S", "6c", 0.1003, 0.5823, 0.7291]], "relaxed_in": "r²SCAN", "starting_structure": "a measured one from the Crystallography Open Database", "slab": {"atoms": 72, "thickness_A": 26.7, "surface_cell": {"a": 6.07, "b": 10.27, "gamma": 90.0}}}, "values": {"surface_energy_J_per_m2": 0.76, "ionisation_energy_eV": 4.87, "electron_affinity_eV": 2.76, "ionisation_energy_hse06_eV": 5.39, "electron_affinity_hse06_eV": 2.36, "gap_at_face_eV": 1.96, "empty_surface_states_below_conduction_bottom_eV": 0.14, "tensile_surface_stress_averaged_over_directions_N_per_m": 0.1, "outer_atoms_move_out_from_slab_middle_A": {"Mn": -0.44}, "moment_within_spheres_of_topmost_atoms_μB": {"Mn": 3.96}, "their_moment_within_spheres_in_the_crystal_μB": {"Mn": 4.24}}, "ground_state": {"method": "r²SCAN", "program": "dft", "energy_above_hull_meV_per_atom": 0, "magnetic_order": "antiferromagnetic"}, "notes_on_the_results": {"notes": ["Those differ slightly, which adds to the error of any difference between the runs, and can by itself fail a check.", "The cut breaks 9.6 La–S (2.94 to 3.04 Å) and 9.6 Mn–S (2.56 to 2.62 Å) bonds per nm², besides 3.2 Mn–Mn (3.03 Å) contacts, for the two new faces together.", "Another cut of this face gives 0.81 J/m².", "The remaining notes are on the crystal's structure and ground state.", "Without a U, the gap in r²SCAN of a compound with moments on an open d shell can be several times too narrow."]}, "run_times": {"this_property": ["The learned potential PET-OMat, first guess at the structure, which DFT may not use (24 atoms): 9 s on 4 vCPUs (Intel Xeon).", "The learned potential PET-OMat, screening and relaxations of candidate slabs, 6 runs: from 1.9 min (at most 96 atoms, 1 face) to 7.9 min (at most 96 atoms, 12 faces) on 16 vCPUs (AMD EPYC), summing to 21 min.", "r²SCAN single point, 12 runs (spin-polarised): from 27 s (24 atoms, 28 k-points) to 5.4 min (24 atoms, 425 k-points) on 16 vCPUs (AMD EPYC), summing to 23 min.", "r²SCAN single point (120 atoms, 25 k-points, spin-polarised, cell with vacuum): 23 min on 32 vCPUs (Intel Xeon).", "r²SCAN single point, 2 runs (24 atoms, spin-polarised): 37 s (16 k-points) and 97 s (24 k-points) on 4 vCPUs (AMD EPYC).", "r²SCAN relaxation in a fixed cell, 4 runs (6 k-points, spin-polarised, cell with vacuum): from 94 s (48 atoms, 6 steps) to 2.3 min (72 atoms, 6 steps) on 16 vCPUs, summing to 8.2 min.", "r²SCAN single point with band energies, 2 runs (72 atoms, 8 k-points, bands at 17 k-points, spin-polarised, cell with vacuum): 4.3 to 4.5 min each on 16 vCPUs (AMD EPYC).", "r²SCAN single point with band energies (24 atoms, 16 k-points, bands at 1 k-point, spin-polarised): 44 s on 4 vCPUs (AMD EPYC).", "HSE06 single point with band energies (24 atoms, 16 k-points, bands at 2 k-points, spin-polarised): 2.1 min on 16 vCPUs (AMD EPYC).", "HSE06 single point (48 atoms, 4 k-points, spin-polarised, cell with vacuum): 56 min on 16 vCPUs (AMD EPYC).", "HSE06 single point, 2 runs (spin-polarised, cell with vacuum): 3.1 min (48 atoms, 4 k-points) and 3.4 min (72 atoms, 2 k-points) on 16 vCPUs (AMD EPYC).", "r²SCAN relaxation in a fixed cell, 2 runs (3 k-points, spin-polarised, cell with vacuum): 2.0 min (96 atoms, 5 steps) and 2.9 min (72 atoms, 11 steps) on 16 vCPUs (AMD EPYC).", "r²SCAN single point, 7 runs (spin-polarised): from 29 s (24 atoms, 40 k-points) to 4.5 min (24 atoms, 390 k-points) on 16 vCPUs (AMD EPYC), summing to 16 min.", "r²SCAN single point (24 atoms, 20 k-points, spin-polarised): 84 s on 4 vCPUs (Intel Xeon).", "r²SCAN single point, 2 runs (96 atoms, 30 k-points, spin-polarised, cell with vacuum): 8.2 to 8.7 min each on 32 vCPUs (AMD EPYC).", "r²SCAN single point with band energies (96 atoms, 8 k-points, bands at 17 k-points, spin-polarised, cell with vacuum): 9.7 min on 16 vCPUs (AMD EPYC).", "Together these used 63 vCPU-hours.", "These runs were for 7 cuts of its faces together."]}}